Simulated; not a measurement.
{"formula": "SnBr2", "space_group": "Pnma", "property": "relaxed structure and formation energy", "method": {"name": "r²SCAN+rVV10", "program": "our DFT code", "known_error": "On crystals of molecules or chains in our tests, it missed measured formation enthalpies by 0.07 eV per atom and volumes by 3% on average. Its competing phases and elements may have used any of our builds. Put on one zero, their energies agreed within 0.13 meV per atom in nine of ten, but about one magnetic run in fifty ended in another state."}, "notes": ["A learned potential took the relaxation's first steps, and DFT finished it. No distortion of lower symmetry was looked for, except any that an order of spins or orbitals brings, so the crystal may be unstable against one.", "The values with spin–orbit coupling rest on a further run, with no atom moved. All the others leave it out. In our tests on six compounds, our DFT code and VASP differed by 0.01 eV per atom on average in the coupling's effect on the formation energy.", "The hull is built from a list of measured and predicted phases of these elements, in the same method. Most of those were relaxed by a learned potential and then loosely by DFT, which in a few left the potential's cell as it was.", "A label such as Br1 counts that element's sites, in the structure's order.", "The gap of a halide in r²SCAN+rVV10 is typically 25 to 35% too narrow, by our tests."], "values": {"formation_energy_eV_per_atom": -0.832, "energy_above_hull_meV_per_atom": 0, "cohesive_energy_eV_per_atom": 2.98, "band_gap_eV": 2.71, "gap_is_direct": false, "least_direct_gap_eV": 2.73, "density_g_per_cm3": 4.95, "volume_Å3_per_atom": 31.17, "magnetic_order": "none", "formation_energy_with_spin_orbit_eV_per_atom": -0.82, "band_gap_with_spin_orbit_eV": 2.64, "least_direct_gap_with_spin_orbit_eV": 2.64, "dimensions_of_bonding": 1, "is_polar": false, "nearest_neighbours_Å": {"Sn–Br": 2.78}, "neighbours": {"Sn": "6 Br at 2.78 to 3.43 Å [2 more Br at 3.76 Å]", "Br1": "2 Sn at 2.87 Å (93° apart)", "Br2": "4 Sn (1 at 2.78, 2 at 3.13 and 1 at 3.43 Å)"}, "lowest_mixture_of_other_formulas": [{"formula": "SnBr4", "space_group": "P2_1/c", "share_of_atoms": 0.833, "formation_energy_eV_per_atom": -0.744, "structure_is_from": "the Materials Project"}, {"formula": "Sn", "share_of_atoms": 0.167}], "energy_above_that_mixture_meV_per_atom": -212}, "measured": ["Measured: band gap 3.4 eV (powder, 300 K, diffuse reflectance).", "Measured: band gap 3.4 eV.", "Measured: cohesive energy 2.71 eV per atom (heats of formation).", "Measured: cohesive energy 193 kcal/mol, or 2.79 eV per atom (298 K).", "Measured: cohesive energy 193 kcal/mol (298 K).", "Measured: density 4.92 g/cm³.", "Measured: density 4.923 g/cm³.", "Measured: formation enthalpy -62.15 kcal/mol (298 K).", "Measured: formation enthalpy -61.4 kcal/mol (298 K).", "Measured: formation enthalpy -0.919 eV/atom (single crystal, 298 K)."], "structure": {"cell": {"a": 8.574, "b": 4.181, "c": 10.433}, "sites": [["Sn", "4c", 0.1246, 0.25, 0.1684], ["Br", "4c", 0.0118, 0.25, 0.6799], ["Br", "4c", 0.3334, 0.25, 0.4483]], "relaxed_in": "r²SCAN+rVV10", "before_relaxation": {"source": "a calculated one from the Materials Project", "space_group": "Pnma", "cell": {"a": 8.765, "b": 4.24, "c": 10.701}, "sites": [["Sn", "4c", 0.1152, 0.25, 0.1655], ["Br", "4c", 0.0122, 0.25, 0.6865], ["Br", "4c", 0.3342, 0.25, 0.4502]]}}, "notes_on_the_results": {"notes": ["Through its 6 Br, Sn shares edges with 4 Sn, and corners with 6 Sn (Sn–Br–Sn 96 to 133°).", "The strongest bonds, judged by their lengths, form chains, and the shortest contact between those is Sn–Br at 3.43 Å.", "The formation energy is relative to grey Sn and solid Br₂.", "Another structure of this formula, one from the Materials Project in space group P6_3/m, lies 4 meV per atom above the crystal, which counts as a tie, and its volume is about 2% larger.", "No moments survive from a start with parallel spins.", "The band gap is indirect, from a point near k = (0, 0.25, 0) to a point near k = (0.14, 0, 0.23). The least direct gap lies at a point near k = (0, 0, 0.17). Here k is in the reciprocal axes of the conventional cell."]}, "run_times": {"relaxation_and_ground_state": ["Our DFT code, r²SCAN+rVV10 single point, 2 runs (12 atoms): 7 s (16 k-points) and 16 s (36 k-points, spin-polarised) on 4 vCPUs (AMD EPYC).", "Our DFT code, r²SCAN+rVV10 relaxation, 2 runs (12 atoms): 6 s (120 k-points, 2 steps) and 14 s (36 k-points, 9 steps) on 16 vCPUs (AMD EPYC).", "Our DFT code, r²SCAN+rVV10 single point with band energies (12 atoms, 36 k-points, bands at 67 k-points): 10 s on 16 vCPUs (AMD EPYC).", "Our DFT code, r²SCAN+rVV10 single point with band energies, 3 runs (12 atoms, 36 k-points): from 8 s (bands at 10 k-points) to 10 s (bands at 16 k-points) on 4 vCPUs (AMD EPYC), summing to 27 s.", "Our DFT code, r²SCAN+rVV10+SOC single point with band energies (12 atoms, 16 k-points, bands at 15 k-points): 10 s on 16 vCPUs (AMD EPYC).", "Together these used 14 vCPU-minutes."]}}